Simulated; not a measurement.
{"formula": "LaIn3", "space_group": "Pm-3m", "property": "relaxed structure and ground state", "method": {"name": "r²SCAN", "program": "VASP 6.6.1", "in_general": "The crystal is relaxed with density functional theory in VASP, a plane-wave PAW code, using r²SCAN, a meta-GGA functional, with spin. DFT starts from a learned potential's guess (PET-MAD or PET-OMat) where that lies near the starting structure, and from the starting structure too where the guess goes far. A few collinear magnetic orders are tried wherever a moment survives, and the relaxation keeps the starting symmetry unless such an order lowers it. All this is at 0 K, for perfectly ordered crystals, without zero-point energy, spin–orbit coupling, a Hubbard U or long-range dispersion forces. VASP gives the energies, forces and stresses, and our own optimiser moves the atoms and the cell, with the stress corrected for the finite cutoff."}, "structure": {"cell": {"a": 4.768}, "sites": [["La", "1a", 0, 0, 0], ["In", "3c", 0, 0.5, 0.5]], "relaxed_in": "r²SCAN", "starting_structure": "a calculated one from the Materials Project", "before_relaxation": {"space_group": "Pm-3m", "cell": {"a": 4.774}, "sites": [["La", "1a", 0, 0, 0], ["In", "3c", 0, 0.5, 0.5]]}}, "values": {"volume_Å3_per_atom": 27.1, "density_g_per_cm3": 7.4, "formation_energy_eV_per_atom": -0.591, "cohesive_energy_eV_per_atom": 3.37, "band_gap_eV": 0.0, "magnetic_order": "none"}, "notes_on_the_results": {"notes": ["Relaxed LaIn₃: space group Pm-3m, 4 atoms in the primitive cell, 27.10 Å³ per atom, 7.40 g/cm³", "Neighbours: La has 12 In at 3.37 Å [cuboctahedron]. In has 4 La at 3.37 Å and 8 In at 3.37 Å [cuboctahedron].", "Formation energy: −0.591 eV per atom, from double hcp La (space group P6_3/mmc) and tetragonal In (space group I4/mmm).", "Magnetism: no moments survive from a start with parallel spins.", "Band gap (r²SCAN): none, so it is a metal. The density of states at the Fermi level, averaged over about 0.1 eV, is 0.51 per eV per atom."]}, "run_times": {"this_calculation": ["VASP, r²SCAN single point (4 atoms, 54 k-points, spin-polarised, light settings): 43 s on 4 vCPUs (AMD EPYC).", "The learned potential PET-OMat, finite-difference Hessian to precondition DFT's relaxation, 2 runs (4 atoms): 6 to 7 s each on 4 vCPUs (Intel Xeon).", "VASP, r²SCAN relaxation (4 atoms, 256 k-points, 2 steps): 99 s on 4 vCPUs (AMD EPYC).", "VASP, r²SCAN relaxation (4 atoms, 11×11×11 k-mesh, 3 steps): 2.5 min on 16 vCPUs (AMD EPYC).", "VASP, r²SCAN single point with band energies (4 atoms, 500 k-points, bands at 72 k-points): 1.9 min on 4 vCPUs (AMD EPYC).", "Together these used 58 vCPU-minutes."]}}